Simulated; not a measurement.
{"formula": "YIr3Cu2", "space_group": "P6/mmm", "property": "optical response and colour of a metal", "method": {"name": "r²SCAN", "program": "dft", "known_error": "In our tests on 21 metals, its reflectance near 633 nm missed the measured one by 4 percentage points in the median, but by 19 to 28 in copper, TiN and AuAl₂, and in an earlier test by 38 in VN."}, "notes": ["The spectrum is that of independent particles, without local fields or spin–orbit coupling. The free electrons' damping isn't calculated, but taken as 0.1 eV. The transitions between bands are smeared by 0.1 eV, and their lifetimes, which would smooth peaks and dips, are left out.", "A reflectance is a flat surface's at normal incidence, and the colour is that of its mirror reflection in daylight. They and ε are means over polarisations. The film is free-standing and has that mean ε, and the sunlight is AM1.5G. The sphere is far smaller than the wavelength, and a value for a range is a mean over photon energy.", "r²SCAN puts the filled d bands of Cu too high, so any transitions from them begin too low, in a true metal by some tenths of an eV. These are the figures of the magnetic order that is given, and can change much with that order. The plasma energy and colour can be far off if the moments are false.", "The lowest plasmon is taken as the first energy at which ε₁ rises through zero with an ε₂ under 2, or under 5 if that zero is sharp. The strongest peak of energy loss can lie far higher. Over 8 eV ε₁ often grazes zero, so the plasmon can be many eV wide, and another zero could have counted. Its energy hasn't been tested against measurement."], "caution": "The crystal's structure or ground state is in some doubt; see the notes after the results.", "values": {"unscreened_plasma_energy_of_free_electrons_eV": 3.37, "least_unscreened_plasma_energy_over_polarisations_eV": 3.18, "polarisation_of_plasmon_and_onset": "none, as they are those of the mean ε", "lowest_plasmon_eV": 14.23, "interband_onset_eV": null, "reflectance_percent": {"450 nm": 57, "550 nm": 64, "633 nm": 69, "650 nm": 69}, "permittivity_at_633_nm": {"ε1": -13, "ε2": 27}, "interband_ε2": {"0.5 eV": 103, "0.75 eV": 83, "1 eV": 55, "1.25 eV": 43, "1.5 eV": 43, "2 eV": 25, "3 eV": 15, "5 eV": 5.5}, "plasmonic_quality_−ε1/ε2_at_633_nm": 0.49, "colour_CIELAB": {"L*": 84, "a*": 1, "b*": 6, "C*": 6}, "sunlight_absorbed_by_an_opaque_piece_percent": 33, "daylight_through_a_10_nm_film_percent": 19, "width_of_hyperbolic_range_eV": 0.0, "absorption_of_a_small_sphere_in_water_um2_per_um3": {"400 to 700 nm": 14, "700 to 1350 nm": 3.2}, "mean_interband_ε2_from_800_to_2500_nm": 62}, "structure": {"cell": {"a": 5.251, "c": 4.044}, "sites": [["Y", "1a", 0, 0, 0], ["Ir", "3g", 0.5, 0, 0.5], ["Cu", "2c", "1/3", "2/3", 0]], "relaxed_in": "r²SCAN", "starting_structure": "a calculated one from the Alexandria database"}, "ground_state": {"method": "r²SCAN", "program": "dft", "energy_above_hull_meV_per_atom": 107, "magnetic_order": "antiferromagnetic", "kind_of_order_is_decided_in_this_method": false}, "notes_on_the_results": {"notes": ["The free electrons' plasma energy is 3.37 eV (3.5 across c and 3.2 along c). The mean ε₁ first rises through zero at 0.55 eV, but with an ε₂ of 105 that is too damped to count as a plasmon. The lowest zero that is sharp, or has little loss, is the plasmon at 14.23 eV.", "The mean ε₂ of the transitions between bands is already over 1 at 0.3 eV, the lowest energy that is looked at, so no onset is given. A clear window, in which it stays under 1 just above the plasmon, is looked for only where the plasmon lies under 5 eV.", "The absorption of a small sphere of it in water has no strong, clear peak between 0.5 and 5 eV, but rises to 96 μm² per μm³ by 5 eV. The sphere's plasmon needs ε₁ near −3.5 and a small ε₂.", "From 7.05 eV to 8 eV, the highest that is looked at, ε₁ is negative for one polarisation and positive for another, and that is the widest of several such stretches. But to count as hyperbolic it has to be larger in size than ε₂ in both, and no such range is 0.05 eV wide. Within that stretch it comes nearest at 7.60 eV, where ε is 0.55 + 4.7i across c and −1.0 + 3.8i along c.", "The remaining notes are on the crystal's structure and ground state.", "The magnetic order is undecided, since the lowest states are too close to rank with confidence. Only some starts reach its moments, and DFT often gives such a metal moments that the real one lacks, so this one's may not be real.", "The moments vanish in a run with spin–orbit coupling, so the magnetic order that is given may exist only without it."]}, "run_times": {"this_property": ["r²SCAN single point with independent-particle optics (12 atoms, 600 k-points, 201 bands, k·p interpolation between the k-points, spin-polarised): 3.6 min on 16 vCPUs (AMD EPYC)."]}}